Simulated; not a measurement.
{"fragment": "IrF6", "formula": "IrF6", "face": "IrAl(110)", "about": "Part of a network of reactions for the thermal atomic layer deposition of IrAl on itself. The slab was cut from the crystal at rev-vdW-DF2's lattice (a = 3.006 Å), and is 6.5 Å thick, with its lowest 50% of atoms held and Al and Ir outermost. In rev-vdW-DF2 it had the lowest surface energy, by only 1 to 3%, of 8 endings of 5 low-index faces that aren't polar, each in its smallest cell, at chemical potentials midway between those of the film's equilibria with its two neighbouring solids. In rev-vdW-DF2's tests of this slab with Cl, CO and an adatom, a finer k-mesh than the energies' moved an energy of adsorption by up to 0.04 eV (2.2%), a wider cell (where the site was the same) by 0.02 eV (1.0%), and more held layers by 0.08 eV (4.1%), where the percentages are of those energies' mean size.", "method": "Plane-wave PAW DFT. rev-vdW-DF2 made the structures and vibrations, from starts that learned potentials proposed, and r²SCAN+rVV10, optB88-vdW and RPBE are single points on those structures. optB88-vdW is close kin to rev-vdW-DF2, so their agreement shows little, and RPBE has no dispersion, so it binds large fragments too weakly. A star marks what is adsorbed. Each fragment is alone in its cell on a clean face, where a film that grows is crowded and rough. Energies are electronic, with no zero-point energy unless they say so. The slab is Al32Ir32, with its lowest 32 atoms held, in a cell of 1.02 nm² by 25 Å, with a dipole correction. Its k-mesh is 2×2 shifted for structures and 3×3 for energies, which are extrapolated from a Gaussian smearing of 0.2 eV. Each energy had a search for lower electronic states. rev-vdW-DF2's also tested for a magnet, and the other methods have spin only where it found one. Free molecules and solids were relaxed in rev-vdW-DF2 too, in cells and meshes of their own, and each method has one cutoff for them and the slab. Atoms count as bonded within 1.22 times the sum of their covalent radii plus 0.1 Å, and hollows of different stacking aren't told apart. Wavenumbers are with the slab held still, so by the reduced mass the stretch of a bond to one of its atoms is too low, by up to about half where that atom is much the lighter.", "search": "The learned potential PET-MAD relaxed 112 starts, which were made by bringing the free molecule down onto the face, so a form that lies behind a barrier isn't among them. It then tried 96 changes to the lowest. Another learned potential relaxed 144 more starts. DFT relaxed 2 of the proposed structures. Its metal stayed off the slab. ", "known_errors": ["Against 9 binding energies of H, O and small molecules on Ru, Rh and Ir, derived from measurements, the mean absolute error was 0.33 eV (29% of the mean size) in rev-vdW-DF2, 0.49 (43%) in r²SCAN+rVV10, 0.33 (29%) in optB88-vdW and 0.29 (25%) in RPBE. In rev-vdW-DF2, all of them were too strong. RPBE's error is mostly that of NH₃ and two alkanes, which it binds too weakly or not at all. In rev-vdW-DF2, 7 differences between them of over 0.2 eV (0.61 on average) were 25% off, and 100% had the right sign. So rev-vdW-DF2 missed our pass mark (0.2 eV and 25%, with differences under 50% off and 85% right in sign). Trends between faces are barely tested. No measured case had a halogen, a precursor or a large ligand, or was on Mo or a compound.", "In all 26 whole reactions that were checked against tabulated enthalpies (of metal halides, carbonyls and RuO₄), all four methods put the way from the gaseous precursor to the film too far uphill, by a mean 1.6 to 1.9 eV a molecule (47% to 57% of the mean size). Their spread doesn't show this error, and how it's shared among the steps is unknown.", "A random 75 early fragments were searched again, about three times as hard and from another seed. In rev-vdW-DF2 that found a state over 0.1 eV lower (3% of a mean formation energy) in 6 of them, by at most 0.8 eV. The larger ones among them had had about 50 to 65 starts on PET-MAD, where later ones have 112."], "first_starts_that_became_something_else_on_PET-MAD": {"IrF5* + F*": 57, "IrF4* + 2 F*": 5}, "adsorption_energy_eV": {"reaction": "IrF6(g) → IrF6*", "unpaired_electrons_in_the_gas": 3, "rev-vdW-DF2": -4.2, "r²SCAN+rVV10": -4.55, "optB88-vdW": -4.7, "RPBE": -2.59, "range": "2.11 eV, 53% of their mean size (0.50 eV without RPBE)", "signs": "agree"}, "formation_energy_eV": {"reaction": "Ir(solid) + 6 HF(g) → IrF6* + 3 H2(g)", "rev-vdW-DF2": 1.79, "r²SCAN+rVV10": 1.35, "optB88-vdW": 0.89, "RPBE": 3.37, "range": "2.48 eV, 134% of their mean size (0.90 eV without RPBE)", "signs": "agree"}, "desorption": {"about": "Whole, by detailed balance with an ideal gas, assuming that every collision sticks with no barrier, on 15 sites a nm². It may react sooner. The adsorbate's atoms vibrate harmonically on a rigid slab, with imaginary modes and those under 50 cm⁻¹ raised to that, which understates the entropy of what is loosely bound.", "°C": [200, 300, 400], "rev-vdW-DF2_zero_point_change_on_adsorbing_eV": -0.02, "free_energy_of_adsorption_at_10_Pa_eV": {"rev-vdW-DF2": [-2.9, -2.64, -2.38], "r²SCAN+rVV10": [-3.25, -2.99, -2.73], "optB88-vdW": [-3.4, -3.14, -2.88], "RPBE": [-1.29, -1.03, -0.77]}, "log10_rate_constant_per_s": {"rev-vdW-DF2": [-27.2, -19.6, -14.2], "r²SCAN+rVV10": [-31.0, -22.7, -16.9], "optB88-vdW": [-32.6, -24.0, -18.0], "RPBE": [-10.1, -5.4, -2.2], "range": [22.5, 18.6, 15.8], "range_without_RPBE": [5.4, 4.4, 3.8]}}, "in_rev-vdW-DF2": {"bonded": "Ir to 1 Al and 1 Ir; F to 1 Al (×3); F to 1 Al and 1 Ir", "bonds_to_the_slab_Å": {"Ir1–Ir(s)": [2.84], "Ir1–Al(s)": [2.99], "F3–Al(s)": [1.84], "F4–Al(s)": [1.83], "F5–Al(s)": [1.8], "F7–Al(s)": [1.84], "F7–Ir(s)": [2.31]}, "own_bonds_Å": {"Ir1–F2": 1.89, "Ir1–F3": 2.13, "Ir1–F4": 2.08, "Ir1–F5": 2.24, "Ir1–F6": 1.89, "Ir1–F7": 2.18}, "bader_charge_e": -2.52, "bader_charges_e": {"Ir1": 1.59, "F2": -0.5, "F3": -0.76, "F4": -0.73, "F5": -0.8, "F6": -0.51, "F7": -0.8}, "work_function_eV": {"clean": 5.22, "with_it": 6.21}, "d_band_centre_of_the_bonded_atoms_when_clean_eV": -1.69, "largest_move_of_a_slab_atom_Å": 1.48, "wavenumbers_cm-1": "51 71 88 106 123 164 178 199 223 238 259 272 313 320 348 376 391 439 470 610 625", "structure_Å": "Ir1 0.00 0.00 2.43; F2 -1.27 -0.70 3.63; F3 -1.59 1.38 2.11; F4 1.79 -1.00 2.82; F5 -0.23 -2.15 1.85; F6 0.54 1.57 3.34; F7 1.68 0.81 1.30; Al(s) 2.61 -0.77 1.20; Ir(s) -0.78 -0.16 -0.30; Al(s) -1.67 2.21 0.46; Al(s) 0.21 -2.64 0.18; Ir(s) 0.86 2.24 -0.32"}, "doubts": ["Some of these results are doubtful; see the notes after them."], "notes_on_the_results": {"doubts": ["It moves an atom of the slab by 1.48 Å, so it doesn't simply lie on the face as that was cut.", "In DFT 1 of its 2 starts didn't stay whole, and the lowest of those became IrF5* + F*, so this minimum may be a high and short-lived one, whose energy is no guide to how strongly the face binds it."]}, "run_times": ["a search for a fragment's poses with the learned potential PET-MAD (71 atoms): 830 s on 16 vCPUs (AMD EPYC).", "relaxations with a learned potential, and not DFT (71 atoms): 22 s on one shared H100.", "rev-vdW-DF2 relaxation of a slab, 3 runs (64 to 71 atoms): 18 to 337 s each on 16 vCPUs (AMD EPYC).", "rev-vdW-DF2 single point on a slab, with a search for lower electronic states, 3 runs (64 to 71 atoms): 13 to 173 s each on 16 vCPUs (AMD EPYC).", "r²SCAN+rVV10 single point on a slab, with a search for lower electronic states, 2 runs (64 to 71 atoms): 79 to 93 s each on 16 vCPUs (AMD EPYC).", "optB88-vdW single point on a slab, with a search for lower electronic states, 2 runs (64 to 71 atoms): 30 to 56 s each on 16 vCPUs (AMD EPYC, Intel Xeon).", "RPBE single point on a slab, with a search for lower electronic states, 2 runs (64 to 71 atoms): 19 to 28 s each on 16 vCPUs (AMD EPYC).", "rev-vdW-DF2 force constants of an adsorbate by finite differences in the DFT code, 2 runs (71 atoms): 204 to 1,835 s each on 16 vCPUs (AMD EPYC, Intel Xeon)."]}